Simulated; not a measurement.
{"material": "amorphous SiO₂/largely crystalline HfO₂ with an oxide layer of 75% Al and 25% P", "family": "dipole layers between amorphous silica and largely crystalline hafnia", "design": {"dopant": "Al", "codopant": "P", "share": 25}, "added_cations_1e14_per_cm2": {"Al": 5.44, "P": 1.81}, "method": "Learned potentials made this structure. NEP89 quenched the two films, and PET-MAD relaxed them, and then, with every mass set to 25 u, melted the middle of the stack at 5000 K, held it at 3200 K for 4.5 ps, cooled it to 1400 K in 9 ps and then to 100 K, and relaxed it. r²SCAN at 500 eV (PAW, Γ point, dipole correction) then relaxed it for up to 12 steps, towards 0.12 eV/Å. Atoms tagged 0 stayed where the potentials put them, and those tagged 2 moved as one body. The undoped stacks' and crystalline oxides' values were calculated beforehand in the DFT code, with the same PAW files. A threshold shift is the vacuum step of a blank, which is the same stack with a layer of HfO₂, less this stack's. In trials with P alone, no chain of bonds joined the silica to the hafnia in 3 of 16 cells. The shift of such a cell is that of two separate faces with the oxide between them, and not of a bonded gate stack.", "check_against_measurements": "This method missed its check: for six elements, differences between mean shifts were 0.32 V off, where 0.25 was allowed and predicting no change gives 0.44. That supports a large change's direction, and not its size. The other quantities are unchecked. Measured with Al alone, in other stacks: +40 mV for each 10¹⁴/cm² (Suarez-Segovia et al., IEEE Electron Device Letters), and +0.12 V for 0.56 nm of its oxide (Zheng et al., IEEE Transactions on Electron Devices, 2022). No measured shift was compared for P.", "limits": "There is no silicon channel, gate metal or fixed charge, and the layer was put at the interface by hand. The potentials have no explicit long-range electrostatics. PET-MAD's energies favour large dipoles more than r²SCAN's do, so it probably exaggerates differences between layers. The slab's free faces can set its gap. The melt's height is fixed by an assumed volume for each oxide, which the added thickness mostly repeats.", "note": "This is one small glass. Its step scatters from glass to glass by 0.6 to 1.2 V, depending on the layer, so only the mean of many is a prediction. A state's shares are as the DFT code divides it among the atoms, and another division would give other shares.", "zero_of_the_shifts": "The blank only adds HfO₂ to HfO₂, which should shift nothing, yet its vacuum step lies 0.26 ± 0.05 V from that of the stack with no layer, for an unknown cause. So the zero of these shifts is unsure by about that much, and those from the blank were mostly more negative than the measured ones.", "threshold_shift_of_all_cells_V": {"mean": 0.041, "standard_error": 0.094, "cells": 127, "mean_from_the_stack_with_no_layer": 0.302}, "r2SCAN": {"vacuum_step_hafnia_less_silica_eV": 0.798, "slab_gap_eV": 2.715, "highest_filled_state_shares": {"O": 0.94, "Si": 0.0, "Hf": 0.06, "Al": 0.0, "P": 0.0}, "lowest_empty_state_shares": {"O": 0.62, "Si": 0.37, "Hf": 0.0, "Al": 0.0, "P": 0.0}, "threshold_shift_V": -1.546, "largest_force_left_eV_per_angstrom": 0.195, "dopants": {"Al": {"effective_coordination_number": 3.89, "oxygen_bond_angstrom": 1.779, "share_of_its_oxygens_on_Si": 0.28, "share_of_its_oxygens_on_Hf": 0.56}, "P": {"effective_coordination_number": 3.95, "oxygen_bond_angstrom": 1.536, "share_of_its_oxygens_on_Si": 0.12, "share_of_its_oxygens_on_Hf": 0.62}}, "Si_O_Si_bridges": 44, "oxygens_on_one_Si": 7, "O_O_bonds": 0}, "structure_from_the_learned_potentials": {"cell_angstrom": [10.5, 10.5, 29.0], "elements": "O Si Si O Si Si O O O O O O O O Si Si O Si O O Si O Si O O O O O O O O O Si Si Si Si O Si O O O O O O O O O Si Si Si O O Si O Si Si Si O O Si O Si O O O O O O O O Si O O O O Hf O Hf Hf O O Hf O O Hf O O O O O O O O O Hf O O O O Hf Hf O Hf Hf Hf O O Hf O Hf O O Hf Hf Hf O Hf O Hf Hf O Hf O O O O O O O O O O O O Hf O O Hf O O Hf Hf O O O O O Al Al O O Al O O P P O O O O O Al O O Al Al", "tags": "0011110101001001111010101000011110000011100111111000010001011110000010012121122121112112222211121212122112222122222112121111111221211112222112121111111111111111111111", "positions_angstrom": [[3.792, 8.636, 7.813], [7.759, 6.128, 6.08], [8.695, 1.088, 8.905], [4.353, 9.284, 12.497], [10.154, 8.912, 8.852], [0.812, 9.287, 11.659], [2.529, 9.743, 5.884], [4.243, 5.181, 10.023], [0.84, 8.974, 7.687], [9.607, 7.405, 9.083], [9.82, 1.981, 8.216], [0.315, 0.647, 6.196], [0.159, 9.568, 10.217], [5.934, 2.507, 5.79], [5.158, 8.145, 8.554], [6.036, 1.433, 11.714], [2.184, 4.815, 11.436], [3.127, 1.185, 9.262], [4.726, 1.442, 12.594], [5.305, 6.587, 8.172], [0.821, 1.408, 13.452], [7.894, 6.068, 7.691], [3.795, 5.244, 11.607], [7.062, 10.428, 5.744], [5.953, 2.646, 10.482], [6.581, 5.103, 5.632], [7.075, 1.338, 7.942], [5.059, 8.904, 5.507], [7.426, 7.683, 5.671], [4.776, 8.348, 10.101], [2.176, 8.481, 11.352], [6.268, 0.318, 10.425], [9.094, 3.482, 10.796], [0.003, 4.905, 6.219], [1.467, 10.311, 6.969], [2.9, 5.617, 6.013], [6.392, 8.9, 7.812], [5.436, 4.038, 6.097], [0.178, 3.182, 10.931], [4.133, 6.63, 12.324], [8.414, 3.679, 12.241], [0.161, 3.307, 6.066], [8.515, 2.015, 5.893], [4.4, 4.051, 12.461], [0.988, 0.229, 12.356], [8.485, 2.008, 10.203], [2.59, 2.48, 10.104], [8.23, 2.502, 13.398], [5.96, 1.501, 9.337], [7.073, 1.446, 6.324], [10.377, 5.223, 7.818], [4.625, 1.343, 8.521], [3.629, 8.592, 6.177], [8.838, 4.811, 9.874], [6.535, 8.962, 6.173], [9.963, 1.967, 6.596], [4.356, 5.309, 8.437], [1.966, 2.541, 12.806], [9.2, 5.596, 5.498], [1.75, 3.286, 11.254], [3.289, 0.001, 10.31], [3.686, 9.117, 11.074], [8.923, 10.032, 8.572], [1.372, 5.433, 5.545], [4.016, 4.548, 5.426], [2.956, 5.472, 7.639], [5.168, 4.098, 7.713], [2.117, 0.875, 8.043], [9.767, 1.932, 13.551], [3.246, 7.139, 5.606], [9.157, 5.873, 8.671], [7.343, 1.372, 12.636], [4.448, 7.296, 23.574], [4.766, 6.138, 19.182], [0.951, 10.11, 23.529], [6.306, 0.759, 19.476], [4.396, 8.552, 19.923], [0.95, 3.49, 22.039], [4.451, 8.742, 22.052], [8.27, 10.132, 15.492], [6.202, 4.905, 21.557], [2.576, 3.612, 19.135], [0.515, 0.72, 19.396], [6.363, 9.84, 18.18], [4.449, 3.489, 22.041], [7.472, 7.789, 17.088], [2.249, 4.346, 17.263], [6.202, 10.155, 21.567], [0.949, 4.856, 23.514], [7.948, 10.109, 23.528], [7.952, 4.857, 23.514], [2.7, 4.904, 21.558], [0.606, 6.377, 16.292], [10.024, 9.377, 17.495], [2.606, 0.165, 19.349], [7.947, 2.052, 23.57], [7.487, 2.901, 14.764], [7.947, 7.296, 23.572], [8.036, 3.712, 19.864], [6.199, 6.152, 23.144], [9.419, 7.634, 16.658], [4.448, 2.05, 23.572], [0.95, 8.744, 22.054], [10.025, 0.297, 16.02], [6.003, 2.487, 16.121], [2.7, 2.375, 21.757], [9.7, 7.629, 21.762], [7.95, 8.743, 22.053], [9.698, 10.156, 21.572], [6.015, 4.391, 19.019], [6.199, 7.629, 21.761], [2.699, 10.156, 21.57], [9.699, 6.15, 23.144], [9.698, 0.908, 23.153], [2.699, 6.151, 23.144], [2.573, 1.865, 18.368], [9.714, 2.354, 19.065], [0.95, 2.052, 23.568], [9.756, 9.645, 19.504], [6.199, 0.904, 23.151], [5.168, 4.266, 17.097], [3.02, 6.977, 19.684], [9.63, 1.772, 17.178], [4.405, 0.802, 19.866], [1.144, 8.775, 19.951], [2.944, 9.832, 17.486], [0.856, 3.219, 20.019], [9.699, 2.377, 21.758], [4.454, 10.108, 23.526], [9.79, 6.723, 18.44], [4.451, 4.855, 23.514], [7.291, 6.002, 19.079], [8.412, 0.841, 19.591], [6.405, 2.362, 18.156], [6.264, 7.827, 18.886], [9.7, 4.904, 21.556], [6.198, 2.376, 21.758], [7.948, 3.491, 22.039], [2.7, 7.63, 21.762], [4.442, 3.588, 19.943], [6.488, 9.364, 15.999], [2.7, 0.906, 23.152], [1.648, 5.621, 19.298], [0.95, 7.296, 23.573], [2.914, 8.256, 15.464], [0.145, 8.857, 15.04], [2.632, 7.415, 17.758], [8.933, 5.334, 19.326], [1.97, 6.698, 15.202], [3.25, 5.606, 15.024], [4.181, 2.97, 15.113], [3.883, 2.727, 13.402], [5.605, 0.65, 15.836], [5.901, 8.221, 14.523], [3.368, 8.48, 16.927], [10.3, 7.824, 13.936], [9.884, 4.298, 18.21], [9.065, 7.144, 14.489], [1.147, 1.002, 14.936], [7.915, 8.638, 19.941], [1.034, 6.937, 13.719], [3.631, 4.384, 16.142], [10.137, 8.51, 12.525], [4.869, 8.207, 17.067], [0.706, 5.451, 17.797], [4.694, 7.862, 13.411]]}, "structure_after_r2SCAN": {"cell_angstrom": [10.5, 10.5, 29.0], "elements": "O Si Si O Si Si O O O O O O O O Si Si O Si O O Si O Si O O O O O O O O O Si Si Si Si O Si O O O O O O O O O Si Si Si O O Si O Si Si Si O O Si O Si O O O O O O O O Si O O O O Hf O Hf Hf O O Hf O O Hf O O O O O O O O O Hf O O O O Hf Hf O Hf Hf Hf O O Hf O Hf O O Hf Hf Hf O Hf O Hf Hf O Hf O O O O O O O O O O O O Hf O O Hf O O Hf Hf O O O O O Al Al O O Al O O P P O O O O O Al O O Al Al", "tags": "0011110101001001111010101000011110000011100111111000010001011110000010012121122121112112222211121212122112222122222112121111111221211112222112121111111111111111111111", "positions_angstrom": [[3.792, 8.636, 7.813], [7.759, 6.128, 6.08], [8.735, 1.074, 8.954], [4.25, 9.157, 12.55], [10.147, 8.896, 8.836], [0.96, 9.083, 11.537], [2.529, 9.743, 5.884], [4.296, 5.16, 10.009], [0.84, 8.974, 7.687], [9.591, 7.401, 9.055], [9.82, 1.981, 8.216], [0.315, 0.647, 6.196], [0.143, 9.497, 10.217], [5.934, 2.507, 5.79], [5.158, 8.145, 8.554], [6.305, 1.333, 11.614], [2.341, 4.739, 11.492], [3.151, 1.142, 9.262], [4.962, 1.229, 12.418], [5.305, 6.587, 8.172], [1.095, 1.194, 13.312], [7.894, 6.068, 7.691], [3.955, 5.136, 11.627], [7.062, 10.428, 5.744], [6.132, 2.578, 10.42], [6.581, 5.103, 5.632], [7.075, 1.338, 7.942], [5.059, 8.904, 5.507], [7.426, 7.683, 5.671], [4.9, 8.366, 10.108], [2.289, 8.313, 11.058], [6.486, 0.256, 10.285], [9.233, 3.484, 10.803], [0.003, 4.905, 6.219], [1.467, 10.311, 6.969], [2.9, 5.617, 6.013], [6.392, 8.9, 7.812], [5.436, 4.038, 6.097], [0.321, 3.227, 10.874], [4.303, 6.491, 12.373], [8.607, 3.612, 12.277], [0.161, 3.307, 6.066], [8.515, 2.015, 5.893], [4.595, 3.844, 12.293], [1.204, -0.002, 12.233], [8.64, 1.993, 10.248], [2.669, 2.471, 10.04], [8.549, 2.326, 13.327], [5.99, 1.452, 9.284], [7.073, 1.446, 6.324], [10.377, 5.223, 7.818], [4.625, 1.343, 8.521], [3.629, 8.592, 6.177], [8.882, 4.797, 9.875], [6.535, 8.962, 6.173], [9.963, 1.967, 6.596], [4.356, 5.309, 8.437], [2.188, 2.356, 12.685], [9.2, 5.596, 5.498], [1.885, 3.238, 11.245], [3.369, -0.037, 10.302], [3.757, 9.058, 11.063], [8.947, 10.034, 8.546], [1.372, 5.433, 5.545], [4.016, 4.548, 5.426], [2.956, 5.472, 7.639], [5.168, 4.098, 7.713], [2.117, 0.875, 8.043], [10.084, 1.777, 13.337], [3.246, 7.139, 5.606], [9.157, 5.873, 8.671], [7.604, 1.25, 12.536], [5.138, 6.598, 23.285], [5.416, 5.576, 18.95], [1.641, 9.412, 23.24], [6.987, 0.151, 19.243], [5.011, 7.978, 19.597], [1.64, 2.792, 21.75], [5.141, 8.044, 21.763], [8.848, 9.669, 15.151], [6.892, 4.207, 21.269], [3.254, 2.974, 18.85], [1.217, 0.043, 19.096], [7.006, 9.234, 17.933], [5.139, 2.791, 21.753], [8.061, 7.19, 16.796], [2.721, 3.658, 16.995], [6.892, 9.457, 21.279], [1.639, 4.158, 23.226], [8.638, 9.411, 23.24], [8.642, 4.159, 23.226], [3.39, 4.206, 21.27], [1.165, 5.729, 16.014], [10.551, 8.735, 17.247], [3.341, -0.49, 19.058], [8.637, 1.354, 23.281], [7.895, 2.593, 14.754], [8.637, 6.598, 23.284], [8.7, 3.052, 19.618], [6.889, 5.454, 22.856], [10.005, 6.974, 16.475], [5.138, 1.352, 23.284], [1.64, 8.046, 21.766], [10.562, -0.284, 15.833], [6.433, 1.945, 15.995], [3.39, 1.677, 21.468], [10.39, 6.931, 21.474], [8.64, 8.045, 21.764], [10.388, 9.458, 21.284], [6.635, 3.808, 18.833], [6.889, 6.931, 21.473], [3.389, 9.458, 21.281], [10.389, 5.452, 22.856], [10.388, 0.21, 22.865], [3.389, 5.453, 22.856], [3.322, 1.218, 18.086], [10.377, 1.709, 18.855], [1.64, 1.354, 23.28], [10.442, 8.998, 19.252], [6.889, 0.206, 22.862], [5.581, 3.679, 16.966], [3.594, 6.441, 19.35], [10.146, 1.159, 16.991], [5.09, 0.182, 19.638], [1.885, 8.05, 19.623], [3.549, 9.17, 17.114], [1.563, 2.545, 19.728], [10.389, 1.679, 21.47], [5.144, 9.41, 23.237], [10.432, 6.063, 18.211], [5.141, 4.157, 23.226], [7.962, 5.37, 18.811], [9.088, 0.175, 19.362], [7.011, 1.803, 17.954], [6.931, 7.211, 18.621], [10.39, 4.206, 21.268], [6.888, 1.678, 21.469], [8.638, 2.793, 21.751], [3.39, 6.932, 21.473], [5.094, 2.942, 19.694], [7.098, 8.864, 15.725], [3.39, 0.208, 22.863], [2.328, 4.999, 18.998], [1.64, 6.598, 23.284], [3.628, 7.6, 15.034], [0.759, 8.316, 14.861], [3.299, 6.725, 17.313], [9.582, 4.665, 19.101], [2.465, 6.078, 14.88], [3.63, 4.874, 14.714], [4.639, 2.422, 14.936], [4.162, 2.51, 13.266], [6.147, 0.098, 15.687], [6.304, 8.028, 14.162], [4.032, 7.841, 16.568], [10.8, 7.346, 13.754], [10.521, 3.642, 17.979], [9.595, 6.631, 14.317], [1.501, 0.686, 14.737], [8.599, 7.972, 19.647], [1.506, 6.466, 13.433], [4.106, 3.803, 15.947], [10.473, 8.127, 12.428], [5.521, 7.6, 16.724], [1.317, 4.785, 17.528], [4.771, 7.775, 13.475]]}, "run_times": ["melt and quench of 2 cells with the learned potential PET-MAD, 64 runs (166 atoms): 2,057 to 5,194 s each on 4 vCPUs (AMD EPYC, Intel Xeon).", "r²SCAN relaxation, 127 runs (166 atoms): 99 to 726 s each on 16 vCPUs (AMD EPYC, Intel Xeon).", "HSE06 single point, 4 runs (166 atoms): 439 to 823 s each on 16 vCPUs (AMD EPYC, Intel Xeon)."]}